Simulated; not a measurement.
{"step": "HCl* → Cl* + H*", "covered_by": "Si*, 12 in the cell, or 8.8 a nm²", "face": "C54-TiSi₂(111)", "about": "Part of a network of reactions for the thermal atomic layer deposition of TiSi2 on itself. The slab was cut from the crystal at rev-vdW-DF2's lattice (a = 4.805, b = 8.267, c = 8.541 Å), and is 6.9 Å thick, with its lowest 42% of atoms held and Si outermost. In rev-vdW-DF2 it had the lowest surface energy of 26 endings of 9 low-index faces that aren't polar, each in its smallest cell, at chemical potentials midway between those of the film's equilibria with its two neighbouring solids. In rev-vdW-DF2's tests of this slab with Cl, CO and an adatom, a finer k-mesh than the energies' moved an energy of adsorption by up to 0.01 eV (1.1%), a wider cell (where the site was the same) by 0.006 eV (0.5%), and more held layers by 0.04 eV (3.5%), where the percentages are of those energies' mean size. The film is taken to be this form of the crystal, though it may grow in another, or be amorphous.", "method": "Plane-wave PAW DFT in our DFT code. rev-vdW-DF2 made the structures and vibrations, from starts that learned potentials proposed, and r²SCAN+rVV10, optB88-vdW and RPBE are single points on those structures. optB88-vdW is close kin to rev-vdW-DF2, so their agreement shows little. RPBE has no dispersion, so it binds large fragments too weakly, to the slab and to each other. A star marks what is adsorbed. Energies are electronic, with no zero-point energy unless they say so. PET-MAD ran with D3 dispersion. The slab is Ti24Si48, with its lowest 30 atoms held, in a cell of 1.36 nm² by 25 Å, with a dipole correction. Its k-mesh is 2×2 shifted for structures and 3×3 for energies, which are extrapolated from a Gaussian smearing of 0.2 eV. Each energy had a search for lower electronic states. rev-vdW-DF2's also tested for a magnet, and the other methods have spin only where it found one. In a bond or a structure the slab's atoms are marked (s) and the layer's (l), and z is from the slab's highest atom under the layer alone. Atoms count as bonded within 1.22 times the sum of their covalent radii plus 0.1 Å, and hollows of different stacking aren't told apart. Wavenumbers are with the slab held still, so by the reduced mass the stretch of a bond to one of its atoms is too low, by up to about half where that atom is much the lighter. The layer is held still too, so the stretch of a heavy atom's bond to one of its light atoms can be several times too low. The layer serves as the surface. Its atoms stay near their places in the lowest arrangement found in which all touch the slab, and none of the slab's moves by over about 1.8 Å. Each energy is taken against that layer alone. Whatever the equation names is added to the whole layer. Whether such a layer would form, or last at a process's temperature, isn't tested here. Each reactant and product is at its lowest found, in a cell of its own with the whole layer.", "the_layer_alone_in_rev-vdW-DF2": {"copies_by_their_bonds": {"Si to 4 Si and 2 Ti": 6, "Si to 2 Si and 1 Ti": 6}, "contacts_of_bonding_length_between_copies": {"Si–Si": 12}, "it_rebuilds_the_face": "It moves atoms of the slab by up to about 1.2 Å."}, "search": "The learned potential PET-MAD began 18 scans and 40 guesses with the bonds half made, and refined the lowest. DFT tried 2 of its lowest paths, and a lower one may exist. Moves between sites are taken to be faster than the step.", "known_errors": ["Against 15 barriers of small molecules on Ru, Rh, Ir and NiAl, derived from measurements (three are those of functionals that match molecular beams, one of them RPBE), the mean absolute error was 0.41 eV (46% of the mean size) in rev-vdW-DF2, 0.50 (55%) in r²SCAN+rVV10, 0.35 (39%) in optB88-vdW and 0.16 (18%) in RPBE. On average rev-vdW-DF2 put the 7 from the gas 0.56 eV (77%) too low, the 5 splittings on the surface 0.29 eV (31%) too low and the 3 recombinations 0.28 eV (22%) too high. In rev-vdW-DF2, 29 differences between them of over 0.2 eV (0.87 on average) were 58% off, and 86% had the right sign. So rev-vdW-DF2 missed our pass mark (0.2 eV and 25%, with differences under 50% off and 85% right in sign). RPBE met it. Trends between faces are barely tested. No measured case had a halogen, a precursor or a large ligand, or was on Mo or a silicide.", "That check is of clean faces. Among spectators only two values were checked, water's binding among O on Ru and CO's barrier to burning among O on Rh (with 0.44 of a layer, against the measured 0.5), and the mean absolute error was 0.18 eV (20% of the mean size) in rev-vdW-DF2, 0.33 (37%) in r²SCAN+rVV10, 0.18 (21%) in optB88-vdW and 0.27 (30%) in RPBE. These are too few for a pass.", "A lower arrangement may exist. A fragment that is no step's reactant has seldom had such a start.", "Of 161 random states and tops on covered faces, a search twice as long from another seed found one lower by over 0.1 eV for 29 (18%), by 1.12 eV at most, and only a higher one for 25. It found one for 1 of the 2 that had none.", "In 14 random cases with no spin in the narrower cells, VASP's r²SCAN+rVV10 gave the saddles' heights over their two ends within 0.008 eV of this program's on average (1.0% of their mean size), and 0.04 eV at worst."], "outcome": "The top is a saddle that was converged on DFT's forces, with a negative curvature along its mode. DFT relaxations from its two sides gave the structures before and after it. Those could stop at 0.05 eV/Å, so either may be a shelf and no true minimum.", "top_above_the_reactants_eV": {"covered": {"rev-vdW-DF2": 0.35, "r²SCAN+rVV10": 0.39, "optB88-vdW": 0.36, "RPBE": 0.5, "range": "0.15 eV, 38% of their mean size (0.04 eV without RPBE)"}, "clean": {"rev-vdW-DF2": 0.09, "r²SCAN+rVV10": 0.08, "optB88-vdW": 0.11, "RPBE": 0.22}}, "top_above_the_free_molecule_eV": {"covered": {"rev-vdW-DF2": 0.1, "r²SCAN+rVV10": 0.15, "optB88-vdW": 0.08, "RPBE": 0.54, "range": "0.46 eV, 211% of their mean size (0.07 eV without RPBE)", "signs": "agree"}, "clean": {"rev-vdW-DF2": -0.14, "r²SCAN+rVV10": -0.15, "optB88-vdW": -0.14, "RPBE": 0.24}}, "top_above_the_products_eV": {"covered": {"rev-vdW-DF2": 1.3, "r²SCAN+rVV10": 1.53, "optB88-vdW": 1.3, "RPBE": 1.39, "range": "0.23 eV, 17% of their mean size (0.23 eV without RPBE)"}, "clean": {"rev-vdW-DF2": 1.14, "r²SCAN+rVV10": 1.21, "optB88-vdW": 1.16, "RPBE": 1.04}}, "reaction_energy_eV": {"covered": {"rev-vdW-DF2": -0.95, "r²SCAN+rVV10": -1.14, "optB88-vdW": -0.94, "RPBE": -0.89, "range": "0.25 eV, 26% of their mean size (0.20 eV without RPBE)", "signs": "agree"}, "clean": {"rev-vdW-DF2": -1.05, "r²SCAN+rVV10": -1.13, "optB88-vdW": -1.04, "RPBE": -0.82}}, "rise_of_the_top_from_the_clean_face_eV": {"rev-vdW-DF2": 0.24, "r²SCAN+rVV10": 0.3, "optB88-vdW": 0.22, "RPBE": 0.3, "range": "0.08 eV, 30% of their mean size (0.08 eV without RPBE)", "signs": "agree"}, "rates": {"about": "By transition-state theory, at kT/h over the highest in free energy of the top and the two sides, with no tunnelling, diffusion or count of equivalent paths. Where two fragments meet, a constant is per site, and is to be multiplied by both coverages. The adsorbate's atoms vibrate harmonically on a rigid slab, with imaginary modes and those under 50 cm⁻¹ raised to that, which understates the entropy of what is loosely bound. They leave out the layer's own vibrations and the entropy of its arrangements.", "°C": [200, 300, 400], "forward": {"rev-vdW-DF2_zero_point_change_to_the_top_eV": -0.09, "rev-vdW-DF2_prefactor_over_the_top_at_300_°C_per_s": "7.6e+11", "log10_rate_constant_per_s": {"rev-vdW-DF2": [9.1, 9.6, 9.9], "r²SCAN+rVV10": [8.6, 9.2, 9.6], "optB88-vdW": [9.0, 9.5, 9.8], "RPBE": [7.5, 8.2, 8.8], "range": [1.6, 1.4, 1.1], "range_without_RPBE": [0.5, 0.4, 0.3]}}, "backward": {"rev-vdW-DF2_zero_point_change_to_the_top_eV": -0.1, "rev-vdW-DF2_prefactor_over_the_top_at_300_°C_per_s": "7.8e+12", "log10_rate_constant_per_s": {"rev-vdW-DF2": [0.1, 2.3, 4.0], "r²SCAN+rVV10": [-2.4, 0.3, 2.2], "optB88-vdW": [0.1, 2.3, 4.0], "RPBE": [-0.9, 1.5, 3.3], "range": [2.5, 2.0, 1.8], "range_without_RPBE": [2.5, 2.0, 1.8]}}, "from_the_gas": {"about": "Of an ideal gas that is trapped at every collision, and then either leaves or takes this step, on 15 sites a nm².", "collisions_per_site_and_s_at_10_Pa": [13000.0, 12000.0, 11000.0], "log10_chance_per_collision": {"rev-vdW-DF2": [-2.7, -2.5, -2.4], "r²SCAN+rVV10": [-3.2, -3.0, -2.8], "optB88-vdW": [-2.5, -2.4, -2.2], "RPBE": [-7.4, -6.4, -5.7], "range": [4.9, 4.0, 3.5], "range_without_RPBE": [0.7, 0.6, 0.6]}}}, "in_rev-vdW-DF2": {"apart": {"HCl*": "no bond to the slab", "Cl*": "Cl to 1 Si", "H*": "H to 1 Si"}, "along_the_path": {"before": {"eV_against_the_top_on_the_structures_mesh": -0.34, "parting_Cl1–H2_Å": 1.32, "bonded": "no bond to the slab"}, "top": {"eV_against_the_top_on_the_structures_mesh": 0.0, "parting_Cl1–H2_Å": 1.69, "bonded": "Cl to 1 Si; H to 1 Si"}, "after": {"eV_against_the_top_on_the_structures_mesh": -1.29, "parting_Cl1–H2_Å": 4.77, "bonded": "Cl to 1 Si; H to 1 Si"}}, "at_the_top": {"bonds_to_the_slab_Å": {"Cl1–Si(l)": [2.71], "H2–Si(l)": [1.71]}, "own_bonds_Å": {"Cl1–H2": 1.69}, "bader_charge_e": -0.51, "bader_charges_e": {"Cl1": -0.49, "H2": -0.02}, "work_function_eV": {"the_layer_alone": 5.03, "with_it": 5.3}, "wavenumbers_cm-1": "669i 52 147 175 628 852", "structure_Å": "Cl1 0.00 0.00 2.92; H2 1.20 -0.99 2.26; Si(l) -0.87 1.88 1.16; Si(l) 2.13 -1.77 1.06"}}, "run_times": ["a search for a fragment's layers with the learned potential PET-MAD (102 atoms): 2,171 s on 16 vCPUs (AMD EPYC).", "anneals by molecular dynamics, and relaxations with a learned potential, and not DFT (84 atoms): 143 s on one shared H100.", "relaxations with a learned potential, and not DFT (84 atoms): 1 s on one shared H100.", "rev-vdW-DF2 relaxation of a slab in our DFT code, 2 runs (84 atoms): 62 to 68 s each on 16 vCPUs (AMD EPYC).", "rev-vdW-DF2 single point on a slab in our DFT code, with a search for lower electronic states, 4 runs (84 to 86 atoms): 19 to 447 s each on 16 vCPUs (AMD EPYC).", "a search for a fragment's poses with the learned potential PET-MAD (86 atoms): 133 s on 16 vCPUs (AMD EPYC).", "a search for a step's saddles with the learned potential PET-MAD (86 atoms): 401 s on 16 vCPUs (AMD EPYC).", "rev-vdW-DF2 search for a saddle and its ends in our DFT code, with the learned potential PET-MAD choosing the steps (86 atoms): 670 s on 16 vCPUs (Intel Xeon).", "r²SCAN+rVV10 single point on a slab in our DFT code, with a search for lower electronic states, 2 runs (84 to 86 atoms): 117 to 125 s each on 16 vCPUs (AMD EPYC).", "optB88-vdW single point on a slab in our DFT code, with a search for lower electronic states, 2 runs (84 to 86 atoms): 61 to 71 s each on 16 vCPUs (Intel Xeon).", "RPBE single point on a slab in our DFT code, with a search for lower electronic states, 2 runs (84 to 86 atoms): 40 to 77 s each on 16 vCPUs (AMD EPYC, Intel Xeon).", "rev-vdW-DF2 force constants of an adsorbate by finite differences in our DFT code (86 atoms): 355 s on 16 vCPUs (Intel Xeon)."]}